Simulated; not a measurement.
{"formula": "AgBr", "space_group": "Fm-3m", "property": "large polarons", "method": {"name": "r²SCAN, by Fröhlich's model and Feynman's solution of it, from the band masses, the Born charges and the vibrations at Γ", "program": "dft", "known_error": "In our tests on six simple semiconductors and halides, the electrons' coupling lay within 20% of the value that follows from measurements in five (listed by Devreese, arXiv:cond-mat/0004497) and was half of it in CuCl (whose measured phonon we took from memory), and holes, edges of d or f bands and compounds of Pb, Bi or Po weren't tested."}, "notes": ["Spin–orbit coupling is left out. Where an edge is made of the levels of Br, other than s levels, it can change that carrier's mass severalfold, and the other values change with the mass.", "Masses are in electron masses, at the polar phonons' energy from each band edge, and α is the Fröhlich coupling. The model leaves out short-range forces, which can trap a carrier whatever its α.", "The remaining notes are on the crystal's structure and ground state.", "r²SCAN puts Cu's and Ag's filled d levels too high, so such a compound's gap is typically 1 to 2 eV too narrow, and can close."], "caution": "Some of these results are doubtful; see the notes after them.", "values": {"electron_frohlich_coupling": 1.52, "electron_polaron_binding_meV": 24, "electron_polaron_mass_m_e": 0.29, "hole_frohlich_coupling": 2.99, "hole_polaron_binding_meV": 49, "hole_polaron_mass_m_e": 1.4, "mean_longitudinal_polar_phonon_meV": 16}, "structure": {"cell": {"a": 5.786}, "sites": [["Ag", "4a", 0, 0, 0], ["Br", "4b", 0.5, 0.5, 0.5]], "relaxed_in": "r²SCAN", "starting_structure": "a measured one from the Crystallography Open Database"}, "ground_state": {"method": "r²SCAN", "program": "dft", "energy_above_hull_meV_per_atom": 0, "magnetic_order": "none"}, "notes_on_the_results": {"notes": ["ε∞ is 5.23 and ε₀ is 12.4, and 1/ε∞ − 1/ε₀, as a mean over directions, is 0.111. The longitudinal polar modes that screen most lie at about 16 meV.", "Electrons, at Γ: the conductivity mass is 0.22, and α uses ⟨√m⟩² = 0.22. Summed over the polar modes, α is 1.52, and with a mean phonon of 16 meV the length √(ħ/2mω) is 33.4 Å. The polaron is bound by 24.4 meV, and its mass is 0.29.", "Holes, at L: the conductivity mass is 0.73, and α uses ⟨√m⟩² = 0.84, over 2 bands. Summed over the polar modes, α is 2.99, and with a mean phonon of 16 meV the length √(ħ/2mω) is 16.9 Å. The polaron is bound by 49.1 meV, and its mass is 1.4. The bands' mixing, which is left out, would make the polaron heavier. By direction and band, the masses run from about 0.30 to 4.8 or more, so one mass stands for them only roughly.", "With so narrow a calculated gap, ε∞ and a light band's mass can be far off, and the polarons' values with them."]}, "run_times": {"this_property": ["r²SCAN DFPT Γ-point phonons, permittivity and Born charges with their ground state (2 atoms, 6×6×6 k-mesh, further k-points of its own for the field's response): 5 s on 4 vCPUs (Intel Xeon 6975P-C).", "r²SCAN single point with band energies, 2 runs (2 atoms, 6×6×6 k-mesh): 4 s (bands at 49 k-points) and 4 s (bands at 35 k-points) on 4 vCPUs (Intel Xeon).", "Together these used 52 vCPU-seconds."]}}